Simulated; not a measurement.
{"formula": "Ba2PtS3", "space_group": "Immm", "property": "a calculation that gave no result", "of": {"calculation": "magnetocrystalline anisotropy", "settings": {"functional": "r2SCAN", "self-consistent": false}}, "method": {"name": "magnetocrystalline anisotropy, for the crystal as relaxed in r²SCAN+rVV10", "program": "dft"}, "caution": "The crystal's structure or ground state is in some doubt; see the notes after the results.", "structure": {"cell": {"a": 4.388, "b": 4.711, "c": 15.474}, "sites": [["Ba", "4i", 0, 0, 0.3557], ["Pt", "2a", 0, 0, 0], ["S", "2d", 0.5, 0, 0.5], ["S", "4i", 0, 0, 0.1544]], "relaxed_in": "r²SCAN+rVV10", "starting_structure": "a calculated one from the Open Quantum Materials Database"}, "ground_state": {"method": "r²SCAN+rVV10", "program": "dft", "energy_above_hull_meV_per_atom": 90, "magnetic_order": "ferromagnetic", "kind_of_order_is_decided_in_this_method": false}, "notes_on_the_results": {"notes": ["The anisotropy is not settled, since the spins' response to spin–orbit coupling could not be solved.", "The remaining notes are on the crystal's structure and ground state.", "The magnetic order is undecided, since no order with opposed spins was tried. DFT often gives a metal weak moments that the real one lacks, so this one's may not be real.", "The moments vanish in a run with spin–orbit coupling, so the magnetic order that is given may exist only without it."]}, "run_times": {"this_calculation": ["r²SCAN single point with force-theorem magnetic anisotropy, stopped by an error (6 atoms, 243 k-points, spin-polarised): 10 s on 16 vCPUs (AMD EPYC)."]}}